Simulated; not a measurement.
{"material": "amorphous SiO₂/largely crystalline HfO₂ with an oxide layer of 75% Th and 25% Ge", "family": "dipole layers between amorphous silica and largely crystalline hafnia", "design": {"dopant": "Ge", "codopant": "Th", "share": 75}, "added_cations_1e14_per_cm2": {"Ge": 1.81, "Th": 5.44}, "method": "Learned potentials made this structure. NEP89 quenched the two films, and PET-MAD relaxed them, and then, with every mass set to 25 u, melted the middle of the stack at 5000 K, held it at 3200 K for 4.5 ps, cooled it to 1400 K in 9 ps and then to 100 K, and relaxed it. r²SCAN at 500 eV (PAW, Γ point, dipole correction) then relaxed it for up to 12 steps, towards 0.12 eV/Å. Atoms tagged 0 stayed where the potentials put them, and those tagged 2 moved as one body. The undoped stacks' and crystalline oxides' values were calculated beforehand in the DFT code, with the same PAW files. A threshold shift is the vacuum step of a blank, which is the same stack with a layer of HfO₂, less this stack's.", "check_against_measurements": "This method missed its check: for six elements, differences between mean shifts were 0.32 V off, where 0.25 was allowed and predicting no change gives 0.44. That supports a large change's direction, and not its size. The other quantities are unchecked. No measured shift was compared for Ge. No measured shift was compared for Th.", "limits": "There is no silicon channel, gate metal or fixed charge, and the layer was put at the interface by hand. The potentials have no explicit long-range electrostatics. PET-MAD's energies favour large dipoles more than r²SCAN's do, so it probably exaggerates differences between layers. The slab's free faces can set its gap. The melt's height is fixed by an assumed volume for each oxide, which the added thickness mostly repeats.", "note": "This is one small glass. Its step scatters from glass to glass by 0.6 to 1.2 V, depending on the layer, so only the mean of many is a prediction. A state's shares are as the DFT code divides it among the atoms, and another division would give other shares.", "zero_of_the_shifts": "The blank only adds HfO₂ to HfO₂, which should shift nothing, yet its vacuum step lies 0.26 ± 0.05 V from that of the stack with no layer, for an unknown cause. So the zero of these shifts is unsure by about that much, and those from the blank were mostly more negative than the measured ones.", "threshold_shift_of_all_cells_V": {"mean": -0.305, "standard_error": 0.062, "cells": 126, "mean_from_the_stack_with_no_layer": -0.036}, "r2SCAN": {"vacuum_step_hafnia_less_silica_eV": 0.323, "slab_gap_eV": 3.73, "highest_filled_state_shares": {"O": 0.96, "Si": 0.0, "Hf": 0.04, "Th": 0.0, "Ge": 0.0}, "lowest_empty_state_shares": {"O": 0.66, "Si": 0.17, "Hf": 0.03, "Th": 0.13, "Ge": 0.02}, "threshold_shift_V": -1.377, "largest_force_left_eV_per_angstrom": 0.117, "dopants": {"Ge": {"effective_coordination_number": 3.94, "oxygen_bond_angstrom": 1.755, "share_of_its_oxygens_on_Si": 0.12, "share_of_its_oxygens_on_Hf": 0.5}, "Th": {"effective_coordination_number": 5.25, "oxygen_bond_angstrom": 2.321, "share_of_its_oxygens_on_Si": 0.17, "share_of_its_oxygens_on_Hf": 0.67}}, "Si_O_Si_bridges": 45, "oxygens_on_one_Si": 6, "O_O_bonds": 0}, "structure_from_the_learned_potentials": {"cell_angstrom": [10.5, 10.5, 30.0], "elements": "O Si O O O Si Si Si Si O O Si O O Si O O Si O O O Si O O O O O Si Si Si O O O O O Si O Si O Si O O O Si Si O O O Si Si O O Si O Si O O O O O O Si O O Si O O O O O O Si Hf O O Hf O Hf O Hf O O Hf O Hf O O O O O Hf Hf Hf O O Hf O O O Hf O Hf O Hf O O O O Hf Hf Hf Hf O Hf O O O Hf O O O O O Hf O Hf O O O O Hf O O O O Hf O O O O O Hf O O O O O O O O Th Ge Th O O O O Th O O O Th Ge O O Th O Th", "tags": "000101101000011110101101111000110100010111000001100111101000011001010111222211211122221111112221221122221111221112222112212122111112211121222211111111111111111111111111", "positions_angstrom": [[9.705, 2.914, 5.466], [5.353, 4.503, 6.877], [2.316, 9.972, 5.991], [6.093, 3.786, 10.85], [0.91, 6.389, 7.807], [9.327, 7.426, 12.15], [5.94, 0.062, 11.753], [0.956, 6.766, 6.208], [1.787, 7.216, 11.824], [6.154, 0.969, 8.073], [7.594, 1.298, 5.904], [10.492, 2.656, 8.617], [0.578, 3.699, 7.521], [7.599, 8.858, 9.949], [4.867, 2.681, 11.051], [1.639, 7.31, 10.21], [1.551, 10.19, 10.721], [9.18, 1.547, 6.243], [5.267, 10.155, 10.32], [6.654, 5.392, 6.498], [1.092, 3.817, 11.968], [1.909, 10.113, 12.32], [1.204, 1.643, 8.994], [3.024, 0.671, 12.716], [8.423, 7.208, 13.452], [5.417, 1.607, 12.143], [9.152, 4.289, 12.462], [7.882, 5.614, 7.503], [3.874, 9.891, 6.528], [2.011, 6.292, 8.992], [0.324, 6.853, 12.442], [6.343, 6.327, 10.109], [5.508, 2.968, 6.36], [2.675, 5.883, 12.159], [10.183, 0.298, 5.893], [0.75, 9.684, 6.456], [4.953, 0.424, 5.825], [7.652, 7.271, 9.753], [9.308, 1.839, 7.841], [2.414, 4.496, 11.33], [9.635, 0.152, 9.844], [3.641, 3.517, 11.669], [0.666, 5.363, 5.384], [6.073, 1.426, 6.507], [3.725, 6.947, 6.69], [9.153, 5.271, 6.659], [5.13, 4.514, 8.498], [2.221, 4.85, 9.749], [10.056, 3.264, 11.616], [10.303, 4.247, 6.2], [4.221, 5.457, 6.232], [9.923, 3.285, 10.003], [0.713, 0.125, 9.42], [9.433, 8.998, 11.8], [6.306, 4.779, 9.576], [3.804, 10.355, 8.092], [9.921, 1.785, 12.256], [2.442, 7.147, 5.754], [4.506, 8.368, 6.453], [0.769, 9.697, 8.09], [0.193, 8.203, 5.99], [8.573, 9.89, 10.766], [7.526, 0.359, 11.505], [7.91, 7.113, 8.154], [4.909, 0.551, 9.041], [0.682, 10.324, 13.372], [7.689, 4.542, 8.724], [4.407, 1.97, 9.69], [3.37, 6.848, 8.286], [2.401, 8.538, 12.504], [8.778, 6.704, 10.786], [10.244, 1.115, 13.749], [0.966, 6.569, 24.177], [0.958, 2.567, 22.609], [0.966, 5.092, 22.793], [4.464, 1.315, 24.189], [7.998, 9.304, 18.69], [2.095, 3.394, 17.326], [2.716, 5.418, 24.609], [0.618, 2.489, 20.498], [7.078, 8.099, 16.004], [0.144, 5.347, 19.221], [6.214, 3.978, 23.083], [6.216, 0.167, 24.616], [0.963, 1.312, 24.189], [7.962, 10.345, 22.795], [2.508, 4.268, 15.436], [0.986, 2.505, 18.598], [9.4, 1.38, 20.363], [0.578, 2.236, 14.575], [7.058, 7.764, 18.023], [3.791, 1.89, 20.687], [7.965, 6.568, 24.18], [4.461, 7.816, 22.602], [0.964, 10.347, 22.788], [5.062, 5.014, 19.327], [2.713, 2.609, 24.564], [7.96, 2.568, 22.604], [5.034, 3.681, 14.532], [9.025, 7.346, 15.49], [6.217, 7.858, 24.557], [7.964, 1.316, 24.188], [4.465, 10.343, 22.8], [2.714, 3.976, 23.088], [9.683, 3.836, 21.038], [5.598, 6.267, 14.39], [9.885, 9.326, 20.853], [1.57, 7.671, 18.96], [6.214, 9.23, 23.085], [9.714, 9.233, 23.074], [4.336, 5.304, 15.669], [1.905, 5.916, 19.808], [1.999, 0.967, 20.61], [4.465, 6.563, 24.184], [2.708, 7.861, 24.554], [9.707, 2.612, 24.565], [7.96, 7.818, 22.594], [1.231, 9.534, 19.97], [2.877, 8.942, 20.931], [9.716, 5.423, 24.607], [4.464, 5.092, 22.794], [8.661, 5.23, 15.092], [9.715, 7.863, 24.544], [4.708, 8.412, 20.172], [4.461, 2.564, 22.604], [2.713, 9.229, 23.08], [6.235, 4.049, 20.82], [4.423, 0.223, 19.787], [8.742, 6.515, 17.456], [6.331, 9.246, 20.978], [8.107, 10.229, 20.396], [9.716, 0.168, 24.605], [6.215, 5.416, 24.608], [3.526, 7.175, 15.815], [6.218, 6.735, 19.499], [7.945, 3.016, 20.345], [2.71, 0.166, 24.608], [1.423, 10.099, 18.125], [7.964, 5.095, 22.792], [0.967, 7.817, 22.591], [6.211, 2.609, 24.558], [9.713, 3.98, 23.088], [8.243, 3.954, 18.61], [10.071, 8.886, 16.073], [5.257, 8.853, 18.164], [6.916, 1.332, 19.792], [0.128, 4.231, 16.788], [7.433, 1.372, 16.989], [0.475, 6.641, 15.321], [3.515, 2.03, 16.753], [5.479, 0.9, 17.964], [9.5, 4.965, 17.97], [0.308, 4.608, 14.523], [5.363, 5.168, 17.345], [5.849, 0.562, 15.114], [2.846, 4.936, 18.335], [8.917, 0.498, 14.489], [7.098, 4.681, 13.629], [3.356, 9.946, 15.402], [3.859, 6.426, 20.19], [4.542, 2.85, 19.126], [3.817, 1.702, 14.557], [7.527, 1.281, 15.268], [2.512, 3.712, 20.888], [7.591, 2.77, 14.384], [1.642, 8.585, 16.574], [5.62, 9.446, 12.826], [5.11, 8.6, 14.84]]}, "structure_after_r2SCAN": {"cell_angstrom": [10.5, 10.5, 30.0], "elements": "O Si O O O Si Si Si Si O O Si O O Si O O Si O O O Si O O O O O Si Si Si O O O O O Si O Si O Si O O O Si Si O O O Si Si O O Si O Si O O O O O O Si O O Si O O O O O O Si Hf O O Hf O Hf O Hf O O Hf O Hf O O O O O Hf Hf Hf O O Hf O O O Hf O Hf O Hf O O O O Hf Hf Hf Hf O Hf O O O Hf O O O O O Hf O Hf O O O O Hf O O O O Hf O O O O O Hf O O O O O O O O Th Ge Th O O O O Th O O O Th Ge O O Th O Th", "tags": "000101101000011110101101111000110100010111000001100111101000011001010111222211211122221111112221221122221111221112222112212122111112211121222211111111111111111111111111", "positions_angstrom": [[9.705, 2.914, 5.466], [5.353, 4.503, 6.877], [2.316, 9.972, 5.991], [6.106, 3.784, 10.836], [0.91, 6.389, 7.807], [9.338, 7.444, 12.117], [5.952, 0.068, 11.746], [0.956, 6.766, 6.208], [1.801, 7.228, 11.801], [6.154, 0.969, 8.073], [7.594, 1.298, 5.904], [10.492, 2.656, 8.617], [0.578, 3.699, 7.521], [7.591, 8.873, 9.934], [4.879, 2.685, 11.042], [1.636, 7.317, 10.19], [1.562, 10.165, 10.69], [9.18, 1.547, 6.243], [5.261, 10.156, 10.318], [6.654, 5.392, 6.498], [1.118, 3.787, 11.925], [1.962, 10.12, 12.28], [1.204, 1.643, 8.994], [3.059, 0.709, 12.622], [8.436, 7.224, 13.409], [5.439, 1.621, 12.129], [9.173, 4.283, 12.4], [7.882, 5.614, 7.503], [3.874, 9.891, 6.528], [2.011, 6.292, 8.992], [0.337, 6.878, 12.41], [6.342, 6.337, 10.096], [5.508, 2.968, 6.36], [2.678, 5.886, 12.132], [10.183, 0.298, 5.893], [0.75, 9.684, 6.456], [4.953, 0.424, 5.825], [7.651, 7.288, 9.749], [9.308, 1.839, 7.841], [2.424, 4.498, 11.306], [9.631, 0.158, 9.812], [3.667, 3.544, 11.647], [0.666, 5.363, 5.384], [6.073, 1.426, 6.507], [3.725, 6.947, 6.69], [9.153, 5.271, 6.659], [5.13, 4.514, 8.498], [2.23, 4.845, 9.725], [10.072, 3.247, 11.588], [10.303, 4.247, 6.2], [4.221, 5.457, 6.232], [9.917, 3.304, 9.976], [0.711, 0.126, 9.418], [9.44, 9.016, 11.769], [6.309, 4.787, 9.575], [3.804, 10.355, 8.092], [9.968, 1.752, 12.19], [2.442, 7.147, 5.754], [4.506, 8.368, 6.453], [0.769, 9.697, 8.09], [0.193, 8.203, 5.99], [8.572, 9.907, 10.745], [7.527, 0.389, 11.463], [7.91, 7.113, 8.154], [4.909, 0.551, 9.041], [0.737, 10.302, 13.331], [7.689, 4.542, 8.724], [4.414, 1.977, 9.679], [3.37, 6.848, 8.286], [2.448, 8.54, 12.46], [8.791, 6.718, 10.754], [10.287, 1.088, 13.689], [1.188, 6.605, 24.074], [1.18, 2.603, 22.506], [1.188, 5.128, 22.69], [4.686, 1.351, 24.086], [8.182, 9.341, 18.605], [2.214, 3.385, 17.256], [2.937, 5.454, 24.506], [0.805, 2.481, 20.419], [7.224, 8.075, 15.964], [0.334, 5.377, 19.111], [6.435, 4.014, 22.98], [6.438, 0.203, 24.513], [1.184, 1.348, 24.086], [8.184, 10.382, 22.692], [2.596, 4.22, 15.331], [1.123, 2.498, 18.516], [9.602, 1.397, 20.288], [0.603, 2.216, 14.514], [7.246, 7.786, 17.982], [4.001, 1.913, 20.605], [8.186, 6.604, 24.077], [4.682, 7.852, 22.499], [1.186, 10.383, 22.685], [5.261, 5.02, 19.241], [2.934, 2.645, 24.461], [8.181, 2.604, 22.501], [5.126, 3.702, 14.465], [9.135, 7.349, 15.423], [6.438, 7.894, 24.454], [8.185, 1.353, 24.085], [4.687, 10.379, 22.698], [2.936, 4.012, 22.985], [9.899, 3.865, 20.93], [5.653, 6.291, 14.37], [10.094, 9.35, 20.759], [1.759, 7.684, 18.867], [6.436, 9.266, 22.982], [9.935, 9.269, 22.971], [4.403, 5.303, 15.632], [2.092, 5.919, 19.719], [2.215, 0.982, 20.512], [4.686, 6.599, 24.081], [2.93, 7.897, 24.452], [9.928, 2.648, 24.462], [8.182, 7.854, 22.492], [1.435, 9.544, 19.876], [3.078, 8.958, 20.839], [9.937, 5.459, 24.504], [4.685, 5.128, 22.691], [8.76, 5.236, 15.025], [9.936, 7.899, 24.442], [4.894, 8.431, 20.098], [4.682, 2.6, 22.501], [2.934, 9.265, 22.977], [6.429, 4.06, 20.74], [4.623, 0.225, 19.718], [8.907, 6.531, 17.396], [6.538, 9.254, 20.879], [8.312, 10.243, 20.318], [9.937, 0.204, 24.502], [6.436, 5.453, 24.505], [3.627, 7.185, 15.797], [6.427, 6.716, 19.424], [8.147, 3.031, 20.28], [2.931, 0.202, 24.505], [1.583, 10.112, 18.036], [8.185, 5.131, 22.689], [1.188, 7.853, 22.488], [6.433, 2.645, 24.456], [9.934, 4.016, 22.985], [8.379, 3.983, 18.54], [10.143, 8.905, 15.999], [5.435, 8.847, 18.062], [7.117, 1.347, 19.735], [0.232, 4.21, 16.727], [7.645, 1.419, 16.941], [0.595, 6.646, 15.261], [3.633, 2.028, 16.688], [5.692, 0.906, 17.92], [9.645, 4.98, 17.915], [0.383, 4.588, 14.495], [5.512, 5.176, 17.248], [5.958, 0.574, 15.136], [3.009, 4.919, 18.226], [8.957, 0.448, 14.386], [7.138, 4.674, 13.623], [3.448, 9.944, 15.288], [4.045, 6.448, 20.048], [4.76, 2.835, 19.032], [3.9, 1.675, 14.521], [7.644, 1.283, 15.228], [2.738, 3.742, 20.778], [7.696, 2.752, 14.328], [1.73, 8.591, 16.483], [5.655, 9.463, 12.826], [5.238, 8.586, 14.881]]}, "run_times": ["melt and quench of 2 cells with the learned potential PET-MAD, 64 runs (168 atoms): 3,576 to 6,918 s each on 4 vCPUs (AMD EPYC, Intel Xeon).", "r²SCAN relaxation, 127 runs (168 atoms): 183 to 1,219 s each on 16 vCPUs (AMD EPYC, Intel Xeon).", "HSE06 single point, 4 runs (168 atoms): 518 to 1,259 s each on 16 vCPUs (AMD EPYC, Intel Xeon)."]}